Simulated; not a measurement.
{"formula": "Li3Ca2NbO6", "space_group": "C2/m", "property": "relaxed structure and formation energy", "method": {"name": "r²SCAN", "program": "dft", "known_error": "On oxides and halides in our tests, it missed measured formation enthalpies by 0.07 eV per atom and volumes by 1% on average. Its competing phases and elements may have used any of our builds. Put on one zero, their energies agreed within 0.13 meV per atom in nine of ten, but about one magnetic run in fifty ended in another state."}, "notes": ["A learned potential took the relaxation's first steps, and DFT finished it. No distortion of lower symmetry was looked for, except any that an order of spins or orbitals brings, so the crystal may be unstable against one.", "The hull is built from a list of measured and predicted phases of these elements, in the same method. Most of those were relaxed by a learned potential and then loosely by DFT, which in a few left the potential's cell as it was.", "In our tests the cohesive energies of 22 transition metals missed by 0.4 eV per atom on average, and a compound carries its elements' errors in proportion.", "A label such as Li1 counts that element's sites, in the structure's order.", "The formation energy is relative to bcc Li, fcc Ca, bcc Nb and O₂ molecules.", "Our list of phases has no other structure of this formula, so none was compared.", "In a wide-gap oxide of Ti, V, Nb, Ta, Mo or W, the gap in r²SCAN is typically 0 to 15% below the measured edge of absorption, by our tests."], "structure": {"cell": {"a": 5.555, "b": 10.004, "c": 5.196, "beta": 108.54}, "sites": [["Li", "2a", 0, 0, 0], ["Li", "4g", 0, 0.3711, 0], ["Ca", "4h", 0, 0.1699, 0.5], ["Nb", "2d", 0, 0.5, 0.5], ["O", "4i", 0.2709, 0, 0.7323], ["O", "8j", 0.2134, 0.3574, 0.7347]], "relaxed_in": "r²SCAN", "before_relaxation": {"source": "a calculated one from the Alexandria database", "space_group": "C2/m", "cell": {"a": 5.607, "b": 10.103, "c": 5.264, "beta": 108.13}, "sites": [["Li", "2a", 0, 0, 0], ["Li", "4g", 0, 0.3701, 0], ["Ca", "4h", 0, 0.1698, 0.5], ["Nb", "2d", 0, 0.5, 0.5], ["O", "4i", 0.2681, 0, 0.7329], ["O", "8j", 0.2134, 0.3564, 0.7344]]}}, "values": {"formation_energy_eV_per_atom": -2.777, "energy_above_hull_meV_per_atom": 48, "cohesive_energy_eV_per_atom": 5.48, "band_gap_eV": 4.34, "gap_is_direct": false, "least_direct_gap_eV": 4.49, "density_g_per_cm3": 3.52, "volume_Å3_per_atom": 11.41, "magnetic_order": "none", "dimensions_of_bonding": 3, "is_polar": false, "nearest_neighbours_Å": {"Nb–O": 2.0, "Li–O": 2.02, "Ca–O": 2.31}, "neighbours": {"Li1": "6 O (4 at 2.25 and 2 at 2.35 Å) [LiO₆ octahedron, angles 79 to 101°]", "Li2": "4 O (2 at 2.02 and 2 at 2.09 Å) [LiO₄, with angles of 87, 98, 101 and 172°]", "Ca": "6 O (2 at 2.31 and 4 at 2.34 Å) [CaO₆ octahedron, angles 74 to 100°]", "Nb": "6 O (4 at 2.00 and 2 at 2.01 Å) [NbO₆ octahedron]", "O1": "1 Nb at 2.01 Å, 3 Li (2 at 2.02 and 1 at 2.35 Å) and 2 Ca at 2.34 Å", "O2": "1 Nb at 2.00 Å, 2 Li at 2.09 and 2.25 Å and 2 Ca at 2.31 and 2.34 Å"}, "shortest_distances_of_other_pairs_Å": {"Li–Li": 2.58, "Li–Nb": 2.9, "Li–Ca": 3.1, "Ca–Ca": 3.21, "Ca–Nb": 3.26}, "lowest_mixture_of_other_formulas": [{"formula": "Li3NbO4", "space_group": "I-43m", "share_of_atoms": 0.667, "formation_energy_eV_per_atom": -2.628, "structure_is_from": "the Materials Project"}, {"formula": "CaO", "space_group": "Fm-3m", "share_of_atoms": 0.333, "formation_energy_eV_per_atom": -3.219, "structure_is_from": "the Materials Project"}], "energy_above_that_mixture_meV_per_atom": 48}, "notes_on_the_results": {"notes": ["Through its 6 O, Li1 shares edges with 4 Li, 4 Ca and 2 Nb, and corners with 4 Ca and 2 Nb. Through its 4 O, Li2 shares edges with 3 Li and 2 Nb, and corners with 8 Ca. Through its 6 O, Ca shares edges with 2 Li, 3 Ca and 3 Nb, and corners with 10 Li. Through its 6 O, Nb shares edges with 6 Li and 6 Ca, and corners with 2 Li.", "No moments survive from a start with parallel spins.", "The band gap is indirect, from Γ to the zone-boundary point k = (0.5, 0.5, −0.5). The least direct gap lies at the zone-boundary point k = (0.5, 0.5, −0.5). Here k is in the reciprocal axes of the conventional cell."]}, "run_times": {"relaxation_and_ground_state": ["The learned potential PET-MAD, first guess at the structure, which DFT may not use (12 atoms): 17 s on 4 vCPUs (Intel Xeon).", "r²SCAN single point, 2 runs (12 atoms): 16 s (288 k-points) and 17 s (80 k-points, spin-polarised) on 4 vCPUs (Intel Xeon).", "r²SCAN relaxation (12 atoms, 80 k-points, 5 steps): 16 s on 4 vCPUs (Intel Xeon).", "r²SCAN single point with band energies (12 atoms, 80 k-points, bands at 124 k-points): 6 s on 16 vCPUs (Intel Xeon).", "r²SCAN single point with band energies (12 atoms, 80 k-points, bands at 19 k-points): 13 s on 4 vCPUs (Intel Xeon).", "Together these used 6.9 vCPU-minutes."]}}